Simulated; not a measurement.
{"formula": "Cs2RbK(TeO3)2", "space_group": "P-3m1", "property": "relaxed structure and formation energy", "method": {"name": "r²SCAN", "program": "dft", "known_error": "On oxides and halides in our tests, it missed measured formation enthalpies by 0.07 eV per atom and volumes by 1% on average. Its competing phases and elements may have used any of our builds. Put on one zero, their energies agreed within 0.13 meV per atom in nine of ten, but about one magnetic run in fifty ended in another state."}, "notes": ["The values with spin–orbit coupling rest on a further run, with no atom moved. All the others leave it out.", "The hull is built from a list of measured and predicted phases of these elements, in the same method. Most of those were relaxed by a learned potential and then loosely by DFT, which in a few left the potential's cell as it was.", "Our list of phases has no other structure of this formula, so none was compared.", "The gap in r²SCAN is typically 20 to 30% too narrow, by our tests."], "values": {"formation_energy_eV_per_atom": -1.631, "energy_above_hull_meV_per_atom": 0, "cohesive_energy_eV_per_atom": 3.68, "band_gap_eV": 3.84, "gap_is_direct": false, "least_direct_gap_eV": 3.98, "density_g_per_cm3": 4.35, "volume_Å3_per_atom": 23.58, "magnetic_order": "none", "formation_energy_with_spin_orbit_eV_per_atom": -1.623, "band_gap_with_spin_orbit_eV": 3.84, "least_direct_gap_with_spin_orbit_eV": 3.97, "dimensions_of_bonding": 3, "is_polar": false, "nearest_neighbours_Å": {"Te–O": 1.86, "K–O": 2.74, "Rb–O": 2.97, "Cs–O": 3.29}, "neighbours": {"Cs": "9 O (3 at 3.29 and 6 at 3.33 Å), 5 Te (1 at 3.68, 1 at 4.02 and 3 at 4.05 Å) and 3 K at 3.92 Å", "Rb": "6 O at 2.97 Å [RbO₆ octahedron, angles 76 to 104°]", "K": "6 O at 2.74 Å [KO₆ octahedron, angles 83 to 97°]", "Te": "3 O at 1.86 Å and 5 Cs (1 at 3.68, 1 at 4.02 and 3 at 4.05 Å)", "O": "1 Te at 1.86 Å, 1 K at 2.74 Å, 1 Rb at 2.97 Å and 3 Cs (1 at 3.29 and 2 at 3.33 Å)"}, "shortest_distances_of_other_pairs_Å": {"Rb–K": 3.85}, "lowest_mixture_of_other_formulas": [{"formula": "CsKTeO3", "space_group": "P-3m1", "share_of_atoms": 0.5, "formation_energy_eV_per_atom": -1.635, "structure_is_from": "OQMD"}, {"formula": "CsRbTeO3", "space_group": "P-3m1", "share_of_atoms": 0.5, "formation_energy_eV_per_atom": -1.624, "structure_is_from": "OQMD"}], "energy_above_that_mixture_meV_per_atom": -2}, "structure": {"cell": {"a": 6.514, "c": 7.702}, "sites": [["Cs", "2d", "1/3", "2/3", 0.3584], ["Rb", "1a", 0, 0, 0], ["K", "1b", 0, 0, 0.5], ["Te", "2d", "1/3", "2/3", 0.8361], ["O", "6i", 0.1862, 0.8138, 0.7276]], "relaxed_in": "r²SCAN", "before_relaxation": {"source": "a calculated one from the Open Quantum Materials Database", "space_group": "P321", "cell": {"a": 6.531, "c": 7.55}, "sites": [["Cs", "2d", "1/3", "2/3", 0.358], ["Rb", "1a", 0, 0, 0], ["K", "1b", 0, 0, 0.5], ["Te", "2d", "1/3", "2/3", 0.8414], ["O", "6g", 0.1552, 0.7837, 0.7297]]}}, "notes_on_the_results": {"notes": ["DFT reaches this structure both by itself and after a learned potential has taken the relaxation's first steps. No distortion of lower symmetry was looked for, except any that an order of spins or orbitals brings, so the crystal may be unstable against one.", "The crystal's relaxation began in space group P321 with 12 atoms in the primitive cell, and ended within 0.03 Å of the higher symmetry of space group P-3m1.", "The formation energy is relative to bcc Cs, bcc Rb, bcc K, trigonal Te and O₂ molecules.", "No moments survive from a start with parallel spins.", "The band gap is indirect, from A to K. The least direct gap lies at H."]}, "run_times": {"relaxation_and_ground_state": ["The learned potential PET-MAD, first guess at the structure, which DFT may not use (12 atoms): 13 s on 4 vCPUs (AMD EPYC).", "r²SCAN single point, 3 runs (12 atoms): from 5 s (18 k-points) to 14 s (36 k-points, spin-polarised) on 4 vCPUs, summing to 27 s.", "r²SCAN relaxation, 2 runs (12 atoms): 18 s (3×3×3 k-mesh, 5 steps) and 20 s (36 k-points, 6 steps) on 4 vCPUs (Intel Xeon).", "r²SCAN relaxation (12 atoms, 144 k-points, 2 steps): 8 s on 16 vCPUs (Intel Xeon).", "r²SCAN single point with band energies, 4 runs (12 atoms, 36 k-points): from 6 s (bands at 5 k-points) to 13 s (bands at 51 k-points) on 4 vCPUs (AMD EPYC), summing to 42 s.", "r²SCAN+SOC single point with band energies (12 atoms, 18 k-points, bands at 11 k-points): 16 s on 16 vCPUs (Intel Xeon).", "Together these used 14 vCPU-minutes."]}}